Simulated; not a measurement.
{"formula": "TlPbSnBr6", "space_group": "P-31c", "property": "relaxed structure and formation energy", "method": {"name": "r²SCAN+rVV10", "program": "dft"}, "notes": ["A learned potential took the relaxation's first steps, and DFT finished it. No distortion of lower symmetry was looked for, except any that an order of spins or orbitals brings, so the crystal may be unstable against one.", "The values with spin–orbit coupling rest on a further run, with no atom moved and the spins started along c. All the others leave it out. In our tests on four compounds of Pb, formation energies lay 0.12 eV per atom below measured enthalpies on average without the coupling, and 0.03 below with it.", "The hull is built from a list of measured and predicted phases of these elements, in the same method. Most of those were relaxed by a learned potential and then loosely by DFT, which in a few left the potential's cell as it was.", "Without spin–orbit coupling, which lowers free atoms of Tl, Pb, Bi and Po, the cohesive energy is too high.", "The formation energy is relative to hcp Tl, fcc Pb, grey Sn and solid Br₂.", "Our list of phases has no other structure of this formula, so none was compared.", "Its gap is called direct or indirect in the zone of the magnetic cell, which is twice as large as the crystal's primitive cell and folds its bands.", "Without spin–orbit coupling, the gap in r²SCAN+rVV10 of a compound of Pb, Bi or Po can be far wider than the real one, as it is in PbTe and Bi₂Te₃.", "r²SCAN+rVV10 can choose the wrong magnetic order, or give one to a crystal that really has none."], "caution": "Some of these results are doubtful; see the notes after them.", "structure": {"cell": {"a": 7.476, "c": 13.599}, "sites": [["Tl", "2b", 0, 0, 0], ["Pb", "2c", "1/3", "2/3", 0.25], ["Sn", "2d", "2/3", "1/3", 0.25], ["Br", "12i", 0.025, 0.3759, 0.6283]], "relaxed_in": "r²SCAN+rVV10", "before_relaxation": {"source": "a calculated one from the Alexandria database", "space_group": "P-31c", "cell": {"a": 7.588, "c": 14.26}, "sites": [["Tl", "2b", 0, 0, 0], ["Pb", "2c", "1/3", "2/3", 0.25], ["Sn", "2d", "2/3", "1/3", 0.25], ["Br", "12i", 0.0246, 0.3734, 0.6335]]}}, "values": {"formation_energy_eV_per_atom": -0.838, "energy_above_hull_meV_per_atom": 100, "cohesive_energy_eV_per_atom": 2.82, "band_gap_eV": 0.18, "gap_is_direct": false, "least_direct_gap_eV": 0.26, "density_g_per_cm3": 5.09, "volume_Å3_per_atom": 36.57, "magnetic_order": "antiferromagnetic", "kind_of_order_is_decided_in_this_method": true, "net_moment_μB_per_formula_unit": 0.0, "formation_energy_with_spin_orbit_eV_per_atom": -0.785, "band_gap_with_spin_orbit_eV": 0.18, "dimensions_of_bonding": 3, "is_polar": false, "nearest_neighbours_Å": {"Sn–Br": 2.79, "Pb–Br": 3.03, "Tl–Br": 3.23}, "neighbours": {"Tl": "6 Br at 3.23 Å [TlBr₆ octahedron, angles 86 to 94°]", "Pb": "6 Br at 3.03 Å [PbBr₆ octahedron, angles 80 to 95°]", "Sn": "6 Br at 2.79 Å [SnBr₆ octahedron, angles 88 to 95°]", "Br": "1 Sn at 2.79 Å, 1 Pb at 3.03 Å and 1 Tl at 3.23 Å"}, "lowest_mixture_of_other_formulas": [{"formula": "Tl2SnBr6", "space_group": "P2_1/c", "share_of_atoms": 0.5, "formation_energy_eV_per_atom": -0.897, "structure_is_from": "Alexandria"}, {"formula": "PbBr2", "space_group": "Pnma", "share_of_atoms": 0.333, "formation_energy_eV_per_atom": -1.055, "structure_is_from": "the Materials Project"}, {"formula": "SnBr2", "space_group": "Pnma", "share_of_atoms": 0.167, "formation_energy_eV_per_atom": -0.832, "structure_is_from": "the Materials Project"}], "energy_above_that_mixture_meV_per_atom": 100}, "notes_on_the_results": {"notes": ["Through its 6 Br, Tl shares corners with 6 Pb and 6 Sn. Through its 6 Br, Pb shares edges with 3 Sn, and corners with 6 Tl. Through its 6 Br, Sn shares edges with 3 Pb, and corners with 6 Tl.", "Spin–orbit coupling changes the gap by at most a third, and on average narrows the direct gaps by under a third of the least one, so the bands are taken not to be inverted by it. Its band edges weren't searched for again with spin–orbit coupling, so its gap with that may be too wide."], "on_the_method": {"known_error": "On compounds with a large volume per atom in our tests, it missed measured formation enthalpies by 0.06 eV per atom and volumes by 1.7% on average. Its competing phases and elements may have used any of our builds. Put on one zero, their energies agreed within 0.13 meV per atom in nine of ten, but about one magnetic run in fifty ended in another state."}}, "run_times": {"relaxation_and_ground_state": ["The learned potential PET-MAD, first guess at the structure, which DFT may not use (18 atoms): 12 s on 4 vCPUs (AMD EPYC).", "r²SCAN+rVV10 single point, 2 runs (18 atoms): 15 s (48 k-points, light settings) and 26 s (18 k-points, spin-polarised) on 4 vCPUs (Intel Xeon).", "r²SCAN+rVV10 single point, 7 runs (spin-polarised, light settings): from 8 s (18 atoms, 48 k-points) to 47 s (36 atoms, 32 k-points) on 16 vCPUs (Intel Xeon), summing to 2.8 min.", "r²SCAN+rVV10 relaxation, 4 runs (spin-polarised): from 31 s (18 atoms, 192 k-points, 2 steps) to 2.7 min (36 atoms, 96 k-points, 2 steps) on 16 vCPUs (Intel Xeon), summing to 4.9 min.", "r²SCAN+rVV10 single point with band energies, 4 runs (36 atoms, spin-polarised): from 54 s (8 k-points, bands at 14 k-points) to 4.7 min (96 k-points, bands at 69 k-points) on 16 vCPUs (Intel Xeon), summing to 11 min.", "r²SCAN+rVV10+SOC single point with band energies (36 atoms, 8 k-points, bands at 14 k-points): 1.9 min on 16 vCPUs (Intel Xeon).", "Together these used 5.4 vCPU-hours."]}}